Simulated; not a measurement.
{"formula": "Ti2Pd3Ag", "space_group": "P4mm", "property": "relaxed structure and formation energy", "method": {"name": "r²SCAN", "program": "dft", "known_error": "On alloys and other crystals with few anions or none in our tests, it missed measured formation enthalpies by 0.05 eV per atom and volumes by 1.5% on average. Its competing phases and elements may have used any of our builds. Put on one zero, their energies agreed within 0.13 meV per atom in nine of ten, but about one magnetic run in fifty ended in another state."}, "notes": ["The hull is built from a list of measured and predicted phases of these elements, in the same method. Most of those were relaxed by a learned potential and then loosely by DFT, which in a few left the potential's cell as it was.", "In our tests the cohesive energies of 22 transition metals missed by 0.4 eV per atom on average, and a compound carries its elements' errors in proportion.", "The states at the Fermi level are averaged over about 0.1 eV.", "A label such as Ti1 counts that element's sites, in the structure's order.", "The formation energy is relative to ω-Ti (lower in r²SCAN than its usual form), fcc Pd (ferromagnetic in r²SCAN, unlike the real metal; the moments lower that metal by about 10 meV per Pd atom) and fcc Ag.", "Our list of phases has no other structure of this formula, so none was compared."], "values": {"formation_energy_eV_per_atom": -0.512, "energy_above_hull_meV_per_atom": 1, "cohesive_energy_eV_per_atom": 4.6, "band_gap_eV": 0.0, "states_at_fermi_level_per_eV_per_atom": 0.36, "unenhanced_sommerfeld_coefficient_mJ_per_K2_per_mol_of_atoms": 0.85, "density_g_per_cm3": 9.27, "volume_Å3_per_atom": 15.61, "magnetic_order": "none", "dimensions_of_bonding": 3, "is_polar": true, "nearest_neighbours_Å": {"Ti–Pd": 2.62, "Pd–Ag": 2.78}, "neighbours": {"Ti1": "6 Pd (4 at 2.62, 1 at 2.78 and 1 at 3.11 Å), 4 Ag at 2.81 Å and 4 Ti at 3.30 Å", "Ti2": "9 Pd (4 at 2.69, 4 at 2.72 and 1 at 2.91 Å), 1 Ag at 2.93 Å and 4 Ti at 3.30 Å", "Pd1": "5 Ti (4 at 2.72 and 1 at 3.11 Å), 1 Pd at 2.73 Å and 4 Ag at 2.79 Å", "Pd2": "5 Ti (4 at 2.69 and 1 at 2.78 Å) and 5 Pd (1 at 2.73 and 4 at 2.82 Å)", "Pd3": "5 Ti (4 at 2.62 and 1 at 2.91 Å), 1 Ag at 2.78 Å and 4 Pd at 2.82 Å", "Ag": "5 Pd (1 at 2.78 and 4 at 2.79 Å), 5 Ti (4 at 2.81 and 1 at 2.93 Å) and 4 Ag at 3.30 Å"}, "lowest_mixture_of_other_formulas": [{"formula": "Ti2Pd3", "space_group": "Cmcm", "share_of_atoms": 0.833, "formation_energy_eV_per_atom": -0.616, "structure_is_from": "the Materials Project"}, {"formula": "Ag", "share_of_atoms": 0.167}], "energy_above_that_mixture_meV_per_atom": 1}, "structure": {"cell": {"a": 3.298, "c": 8.615}, "sites": [["Ti", "1a", 0, 0, 0], ["Ti", "1b", 0.5, 0.5, 0.5228], ["Pd", "1a", 0, 0, 0.3609], ["Pd", "1a", 0, 0, 0.6777], ["Pd", "1b", 0.5, 0.5, 0.8608], ["Ag", "1b", 0.5, 0.5, 0.183]], "relaxed_in": "r²SCAN", "before_relaxation": {"source": "a guess, made by putting other elements into a known structure and scaling its cell", "space_group": "P4mm", "cell": {"a": 3.349, "c": 8.364}, "sites": [["Ti", "1a", 0, 0, 0], ["Ti", "1b", 0.5, 0.5, 0.4997], ["Pd", "1a", 0, 0, 0.3242], ["Pd", "1a", 0, 0, 0.6599], ["Pd", "1b", 0.5, 0.5, 0.8494], ["Ag", "1b", 0.5, 0.5, 0.1681]]}}, "notes_on_the_results": {"notes": ["DFT reaches this structure both by itself and after a learned potential has taken the relaxation's first steps. No distortion of lower symmetry was looked for, except any that an order of spins or orbitals brings, so the crystal may be unstable against one.", "No lower state came from starting with parallel spins."]}, "run_times": {"relaxation_and_ground_state": ["The learned potential PET-MAD, first guess at the structure, which DFT may not use (6 atoms): 12 s on 4 vCPUs (AMD EPYC).", "r²SCAN single point, 6 runs (6 atoms): from 8 s (324 k-points, light settings) to 17 s (968 k-points) on 4 vCPUs (AMD EPYC), summing to 63 s.", "r²SCAN relaxation, 2 runs (6 atoms, 5 steps): 8 s (144 k-points) and 17 s (384 k-points) on 4 vCPUs (AMD EPYC).", "r²SCAN single point with band energies (6 atoms, 432 k-points, bands at 234 k-points): 28 s on 4 vCPUs (AMD EPYC).", "Together these used 8.5 vCPU-minutes."]}}